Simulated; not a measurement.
{"property": "formation energy and charge levels of a defect in a 2D semiconductor or insulator", "host": "monolayer phosphorene (black phosphorus)", "formula": "P", "defect": "C on a site of P beside a vacancy on a site of P across the layer", "symbol": "C_P–v_P(across)", "series": ["Atoms on a site of P, beside a vacancy on a site of P across the layer, in monolayer phosphorene, with what is put in changing", "Monolayers with C on the site of an atom beside a vacancy on the site of an atom across the layer, with the host changing"], "method": "Plane-wave PAW DFT in our DFT code, on a free-standing monolayer that repeats only in its plane, with no symmetry and no vibrations. r²SCAN+rVV10 made 93 rough relaxations in a cell of 48 sites at one k-point, from different sites, remade bonds, random moves and net spins, and from the lowest neutral shapes among 120 relaxations in a learned potential. The search had no starts from the learned potential PET-MAD. In 3,051 other cases its starts gave a neutral form over 0.1 eV (4% of a typical gap) below the other first starts' in 1.0%, and such a form of another defect in 2.4%. That test covered only neutral states. r²SCAN+rVV10 relaxed the lowest few at each charge in the main cell of 144 sites at Γ, and HSE06, which has no dispersion here, relaxed the lowest few of those, and each charge's shape at the next. r²SCAN+rVV10 also tried HSE06's lowest. rev-vdW-DF2 relaxed only r²SCAN+rVV10's lowest, or failing that HSE06's. Each of these three functionals has its own lattice, which is held. Forces were brought under 0.025 eV/Å. The charges from −2 to +2 were tried. The screened hybrid is a single point on HSE06's structure. It is r²SCAN with a share of exact exchange that follows the sheet's calculated screening, from 7% at short range to 100% at long range. Spin–orbit coupling is only in the values that name it, which are single points with any moment along the normal. Each listed charge's lowest state in the main cell was tested by our DFT code's search for lower electronic states. A charged cell is corrected to a lone defect by our own form of the dielectric-slab correction (after Komsa and others, Phys. Rev. X 4, 031044), with r²SCAN+rVV10's static polarisabilities and the far atoms' potentials. The large cell has 256 sites.", "lab_check_and_known_error": "This kind missed its lab check for levels, sites and ionisation energies, and passed it for the type of doping. The levels were measured by tunnelling in Mo and W dichalcogenides on substrates, while these sheets are free, and are themselves uncertain by 0.1 to 0.35 eV. With spin–orbit shifts added, HSE06's one-electron levels missed 21 measured depths by 0.30 eV on average (14% of the gap, against a mark of 10%), mostly by being shallower, and ordered 87% of clearly different pairs rightly. Its charge transition levels missed 12 by 0.29 eV (15%), the screened hybrid's by 0.27 (14%), and both ordered only 55% rightly. HSE06 had the measured type of doping in 24 of 26 cases, and the site, shape or spin in 10 of 14, some of them measured on thicker crystals, and two hosts' ionisation energies missed by 3% on average. Before doubtful measurements were set aside those were 25 of 29, 10 of 15 and, for three hosts, 6%. No formation energy was checked against a measurement. In r²SCAN+rVV10, and mostly in Mo and W dichalcogenides, a cell about twice as large moved formation energies and levels by 0.02 eV on average (under 1% of the mean energy or gap), though a shallow carrier's can move by 0.2. In that functional VASP repeated 49 formation energies to 0.02 eV on average (0.7% of their mean size), and 99 levels to under 0.01 eV (0.3% of the gap). In 59 cases from across this kind, a search with three times the starts found an HSE06 state that was over 0.1 eV lower (4% of a typical gap) at 10 of 195 charges, by up to 0.85 eV, though at none in a Mo or W dichalcogenide.", "definitions": "A defect counts as named while its guests stay near their sites and no other atom leaves its own by most of a bond. Other defects of the same atoms, such as swaps, weren't searched in full. Charge transition levels are thermodynamic, between the lowest shapes and spins found at each charge, and include the weakly screened energy of charging a sheet in vacuum. Of the band gaps, only the screened hybrid's and G₀W₀'s have that energy too, so a level just beyond another method's edge (a negative depth) can be inside a free sheet's gap. The screened hybrid's depths can be a few tenths of an eV too large, as its gap is mostly wider than G₀W₀'s and lacks spin–orbit coupling. A substrate or a dielectric would narrow the gap, and make donors and acceptors shallower. A carrier spreads over the cell if its mean weight on the outer half of the atoms is over 60% of that on all. A charge that is only such a carrier isn't counted, and a method that doesn't hold a charge has no value for its levels. A defect that is positive at mid-gap acts as a donor, and one that is negative as an acceptor, while a neutral one may still be a deep trap. There two charges are given where a level lies within 0.1 eV, and a neutral defect's spread carrier counts as given up. The screening length is 2π times the in-plane polarisability. One-electron levels are Kohn–Sham eigenvalues above that method's valence band, aligned by the far atoms with no charge correction. They're among the ten bands on either side of the last filled one, less those that spread over the cell. Without spin or spin–orbit coupling each holds two electrons. HSE06's solid reservoirs have r²SCAN+rVV10's cells, which are scaled to its own minimum unless they hold layers, chains or molecules. In a limit that is rich in one of the host's elements, the monolayer sets the other's, and no further compound is considered. A method in which the monolayer is unstable against its elements has no such limits. Heights count from the bent sheet, and nearest atoms are in Å from the defect's middle, with z along the normal. Moments are Hirshfeld's. A small v is a vacancy.", "notes": ["In HSE06 and r²SCAN+rVV10 neutral C_P–v_P(across) is metastable, since the same atoms are lower as another defect, which is described at the end. No barrier between them was calculated, and no other neutral value is of that form.", "At the charge +2, r²SCAN+rVV10 didn't hold a further hole at the defect.", "At the charge +1, r²SCAN+rVV10 didn't hold a further hole at the defect.", "In HSE06 the level to the charge -2 lies well inside the conduction band, and isn't listed."], "host_values": {"lattice_constants_Å": {"HSE06": [3.284, 4.583], "r²SCAN+rVV10": [3.288, 4.587], "rev-vdW-DF2": [3.309, 4.541]}, "bonds_in_HSE06_Å": {"P–P": [2.2, 2.23]}, "band_gap_eV": {"HSE06": 1.6, "screened hybrid": 2.15, "r²SCAN+rVV10": 1.03, "rev-vdW-DF2": 0.78, "r²SCAN+rVV10 with spin–orbit coupling": 1.03, "G₀W₀ from r²SCAN, on HSE06's structure": 2.18}, "valence_band_from_the_vacuum_eV": {"HSE06": -5.46, "screened hybrid": -5.76, "r²SCAN+rVV10": -5.2, "rev-vdW-DF2": -5.16, "r²SCAN+rVV10 with spin–orbit coupling": -5.2}, "static_screening_length_in_r²SCAN+rVV10_Å": 32.4}, "formation_energy_when_neutral_eV": {"caution": "Some of these results are doubtful; see the notes after them.", "from graphite and black P": {"HSE06": 3.73, "r²SCAN+rVV10": 3.42, "rev-vdW-DF2": 3.12, "r²SCAN+rVV10 in the large cell": 3.45}, "with P from the monolayer itself": {"HSE06": 3.75, "r²SCAN+rVV10": 3.61, "rev-vdW-DF2": 3.33}, "notes_on_the_results": {"caution": ["At the charge 0 the same atoms were 0.3 eV lower as another defect, in HSE06, which isn't counted."]}}, "energy_to_part_it_into_its_two_neutral_defects_eV": {"HSE06": 0.11, "r²SCAN+rVV10": 0.16, "rev-vdW-DF2": 0.25}, "charge_with_the_Fermi_level_at_mid_gap": {"HSE06": "0", "screened hybrid": "0", "r²SCAN+rVV10": "0", "rev-vdW-DF2": "0"}, "charges_stable_within_the_gap": {"HSE06": [0, -1], "screened hybrid": [0, -1]}, "charge_transition_levels": [{"transition": "(0/-1)", "caution": "Some of these results are doubtful; see the notes after them.", "from_the_vacuum_eV": {"HSE06": -4.44, "screened hybrid": -4.47, "r²SCAN+rVV10": -4.42, "rev-vdW-DF2": -4.41, "r²SCAN+rVV10 with spin–orbit coupling": -4.42, "r²SCAN+rVV10 in the large cell": -4.41}, "above_the_valence_band_eV": {"HSE06": 1.02, "screened hybrid": 1.28, "r²SCAN+rVV10": 0.78, "rev-vdW-DF2": 0.75, "r²SCAN+rVV10 with spin–orbit coupling": 0.78, "r²SCAN+rVV10 in the large cell": 0.78}, "below_the_conduction_band_eV": {"HSE06": 0.58, "screened hybrid": 0.87, "r²SCAN+rVV10": 0.25, "rev-vdW-DF2": 0.03, "r²SCAN+rVV10 with spin–orbit coupling": 0.25, "r²SCAN+rVV10 in the large cell": 0.25}, "notes_on_the_results": {"caution": ["At the charge 0 the same atoms were 0.3 eV lower as another defect, in HSE06, which isn't counted."]}}], "agreement_of_the_methods": "HSE06, r²SCAN+rVV10 and rev-vdW-DF2 agree on the sign of the formation energy from the elements, and span 0.61 eV, or 16% of the largest. HSE06, screened hybrid, r²SCAN+rVV10 and rev-vdW-DF2 agree on its charge at mid-gap. From the vacuum, the 4 functionals' (0/-1) levels span 0.06 eV, or 4% of HSE06's gap.", "states": [{"charge": 0, "method": "HSE06", "net_spin_μB": 0, "structure": "One P lies 0.86 Å inwards and 0.73 Å sideways from a site of P, with 1 C at 1.74 Å and 2 P at 2.28 and 2.38 Å. One C lies 0.43 Å inwards and 0.26 Å sideways from a site of P, with 3 P at 1.74 and 1.81 (×2) Å. A site of P is empty, and around it P–P is 3.78 Å, against 3.50 Å in the perfect sheet. Around a taken site of P, P–P has closed from 3.28 to 2.86 Å. The sheet bends by 0.2 Å across the cell.", "Bader_charges_e": ["P +0.77", "C -1.96"], "one_electron_levels_in_the_gap_eV": {"HSE06": ["0.91: empty, 91% on P, 9% on C"], "r²SCAN+rVV10 with spin–orbit coupling": ["0.46 (×2): empty"]}, "nearest_atoms": ["P -0.08 0.28 0.17", "C -0.41 -1.26 -0.57", "P -1.89 -2.25 -0.85", "P 0.96 -2.38 -0.98", "P 2.48 -0.30 1.23", "P -1.98 1.35 0.84", "P 0.79 1.92 -1.32", "P 1.11 -3.34 1.07", "P -3.67 -0.12 1.07", "P -3.69 -0.94 -0.97", "P 2.69 -1.03 -0.82", "P 4.21 1.15 1.20", "P -2.13 -3.29 1.15", "P 2.53 3.23 -0.93", "P -2.30 2.16 -1.22", "P 2.58 4.22 1.09"]}, {"charge": -1, "method": "HSE06", "net_spin_μB": 1, "structure": "One P lies 0.64 Å inwards and 0.63 Å sideways from a site of P, with 1 C at 1.77 Å and 2 P at 2.25 and 2.41 Å. One C lies 0.44 Å inwards and 0.20 Å sideways from a site of P, with 3 P at 1.77 and 1.79 (×2) Å. A site of P is empty, and around it P–P is 3.90 Å, against 3.50 Å in the perfect sheet. Around a taken site of P, P–P has closed from 3.28 to 2.82 Å. The sheet bends by 0.3 Å across the cell.", "largest_moments_μB": ["P 0.42", "P 0.12", "C 0.06"], "Bader_charges_e": ["P +0.73", "C -2.02"], "one_electron_levels_in_the_gap_eV": {"HSE06": ["0.56: up, filled, 82% on P, 18% on C", "0.50: down, filled, 82% on P, 18% on C", "1.32: down, empty, 96% on P"], "r²SCAN+rVV10 with spin–orbit coupling": ["0.33: filled", "0.46: filled", "0.87: empty"]}, "charge_correction_eV": 0.61, "nearest_atoms": ["P -0.31 0.16 0.48", "C -0.60 -1.30 -0.48", "P -2.02 -2.33 -0.86", "P 0.80 -2.38 -0.81", "P -2.22 1.30 0.83", "P 0.61 1.74 -1.09", "P 2.57 -0.44 1.49", "P 2.37 3.07 -0.81", "P 0.96 -3.41 1.19", "P -3.84 -1.05 -0.99", "P -2.30 -3.35 1.16", "P -3.85 -0.19 1.04", "P 2.56 -1.06 -0.60", "P 4.21 1.03 1.36", "P 2.43 4.14 1.16", "P -2.47 2.10 -1.24"]}], "lowest_neutral_shapes_of_the_search": [{"method": "r²SCAN+rVV10, roughly, in the small cell", "above_the_lowest_eV": 0.0, "net_spin_μB": 0, "structure": "One P lies 0.82 Å inwards and 0.66 Å sideways from a site of P, with 1 C at 1.75 Å and 2 P at 2.26 and 2.41 Å. One C lies 0.45 Å inwards and 0.24 Å sideways from a site of P, with 3 P at 1.75, 1.81 and 1.83 Å. A site of P is empty, and around it P–P is 3.93 Å, against 3.51 Å in the perfect sheet. The sheet bends by 0.2 Å across the cell."}, {"method": "r²SCAN+rVV10, roughly, in the small cell", "above_the_lowest_eV": 0.84, "net_spin_μB": 0, "structure": "One C lies 0.13 Å outwards and 0.83 Å sideways from a site of P, with 2 P at 1.67 Å. A site of P is empty, and around it P–P is 2.99 Å, against 3.29 Å in the perfect sheet. The two sites are 2.25 Å apart."}, {"method": "r²SCAN+rVV10, roughly, in the small cell", "above_the_lowest_eV": 1.26, "net_spin_μB": 0, "structure": "One P lies 1.01 Å inwards and 0.98 Å sideways from a site of P, with 3 P at 2.23, 2.32 and 2.52 Å. One C lies 0.18 Å outwards and 0.92 Å sideways from a site of P, with 2 P at 1.67 and 1.69 Å. A site of P is empty. The sheet bends by 0.2 Å across the cell."}], "the_same_neutral_atoms_as_another_defect": {"lower_by_eV": {"HSE06": 0.26, "r²SCAN+rVV10": 0.06}, "method": "HSE06", "net_spin_μB": 0, "structure": "One P lies 1.08 Å inwards and 1.13 Å sideways from a site of P, with 1 C at 1.73 Å and 3 P at 2.27, 2.33 and 2.45 Å. From it, that site's other neighbours are 1 P at 3.06 Å. One P lies 0.56 Å inwards and 0.76 Å sideways from a site of P, with 1 C at 1.83 Å and 2 P at 2.22 and 2.27 Å. One C lies 0.77 Å inwards and 0.55 Å sideways from a site of P, with 3 P at 1.73 and 1.83 (×2) Å. A site of P is empty, and around it P–P is 3.75 Å, against 3.50 Å in the perfect sheet. A site of P is empty. The sheet bends by 0.3 Å across the cell."}, "run_times": ["r²SCAN+rVV10 single point in our DFT code (48 atoms): 12 s on 4 vCPUs (AMD EPYC).", "r²SCAN+rVV10 rough relaxations of the search, up to eight in turn, in our DFT code, 18 runs (47 atoms): 55 to 1,114 s each on 4 vCPUs (AMD EPYC 9755).", "relaxations with a learned potential, and not DFT (47 atoms): 6 s on one shared H100.", "r²SCAN+rVV10 single point in our DFT code, 5 runs (143 to 144 atoms): 32 to 128 s each on 16 vCPUs (AMD EPYC, AMD EPYC 9755, Intel Xeon 6975P-C).", "r²SCAN+rVV10 relaxation in our DFT code, 10 runs (143 atoms): 159 to 1,166 s each on 16 vCPUs (AMD EPYC 9755, Intel Xeon 6975P-C).", "HSE06 single point in our DFT code (144 atoms): 13 s on one H200.", "HSE06 relaxation in our DFT code, 7 runs (143 atoms): 15 to 27 s each on one H100.", "r²SCAN+rVV10 search for a lower electronic state in our DFT code, 4 runs (143 atoms): 284 to 813 s each on 16 vCPUs (AMD EPYC 9755).", "HSE06 search for a lower electronic state in our DFT code, 4 runs (143 atoms): 28 to 89 s each on one H100.", "screened hybrid single point in our DFT code (144 atoms): 35 s on one H200.", "screened hybrid single point with a search for a lower electronic state in our DFT code, 3 runs (143 atoms): 40 to 99 s each on one H100.", "rev-vdW-DF2 single point in our DFT code (144 atoms): 20 s on 16 vCPUs (AMD EPYC).", "rev-vdW-DF2 relaxation with a search for a lower electronic state in our DFT code, 3 runs (143 atoms): 180 to 375 s each on 16 vCPUs (AMD EPYC 9755).", "r²SCAN+rVV10 spin–orbit single point in our DFT code (144 atoms): 10 s on one H100.", "r²SCAN+rVV10 spin–orbit single point with a search for a lower electronic state in our DFT code, 3 runs (143 atoms): 11 to 33 s each on one H100.", "r²SCAN+rVV10 single point in our DFT code (256 atoms): 11 s on one H200.", "r²SCAN+rVV10 relaxation in our DFT code, 3 runs (255 atoms): 18 to 29 s each on one H100."]}